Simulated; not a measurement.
{"film": "amorphous In–Ga–Zn oxide (In:Ga:Zn = 1:3:6)", "defect": "one added H", "method": "Plane-wave PAW DFT in VASP 6.6.1, with the potentials In_d, Ga_d_GW, Zn, O and H, at 450 eV, in a periodic amorphous cell of about 72 metal atoms, made self-consistent at the one k-point (¼, ¼, ¼). Each run begins with a rough one in PBEsol, which in a charged cell gives a BRMIX warning, as it starts from neutral atoms. Every run is a single point at a structure that r²SCAN relaxed in our DFT code, in a cell that a learned potential had quenched. A defect's structure is a minimum from a search about one site. It needn't be the lowest there, nor its charge the stable one. The cell has one defect for about 100 O, and a uniform background cancels any charge. Its O are matched to the perfect film's by the least movement, which also names any vacant site, and a distance from the defect is from the nearest of that site and its H. r²SCAN and LAK are meta-GGAs, and HSE06 is a screened hybrid. A shift is a core electron's binding energy, as XPS sees it, less its element's mean in the perfect cell. An initial-state shift has no hole, and is that of the depth of r²SCAN's 1s level, for the metals too. A shift with the hole comes from the cost in total energy of taking an electron from one atom's O 1s, In 3d, Ga 2p or Zn 2p shell and out of the cell, while the valence electrons relax, without spin, and the atoms and the other core electrons are held. That cost less the 1s level's depth is set against its mean over eight O, or two atoms of that metal, drawn at random from the perfect cell, and the difference is added to the initial-state shift. A defect's cell is aligned with the perfect one on the levels of the half of the atoms that lie furthest from the defect. The atoms described are any hydroxyl's O, the nearest metal to any H on metal and, where electrons are trapped, the nearby metal or pair of metals whose spheres gain most s electrons in r²SCAN. Beside an H, those must also match the metals that hold the electrons in our DFT code. If that leaves no O or no metal, the most changed one is added, which is that within 4 Å whose 1s level the defect moves most, up or down. In, Ga and Zn count as bonded to O within 2.65, 2.35 and 2.5 Å, and to H within 2.45, 2.2 and 2.25, and H to O within 1.3.", "film's_making": "The film is modelled by 8 cubic, periodic and stoichiometric cells of 154 atoms, with no surface and no hydrogen of their own. A learned potential cooled each from a melt, at 10 K/ps from 1,900 to 700 K, at no pressure. r²SCAN relaxed the cells to zero pressure, though a cube keeps a shear stress of about 1 GPa, and aged them: it put a vacancy (neutral, and +2) or a proton at each O, or a hydride beside each metal atom, relaxed, undid that and relaxed again, and kept any form that was over 0.04 eV lower with no O–O or metal–metal bond. A wider search can still find lower ones. A sputtered or ALD film isn't made so, and its structure may differ.", "known_errors": "An initial-state shift can have the wrong sign beside a defect: in our first 450 or so defects, r²SCAN's hole added 0.4 to 1.0 eV at a hydroxyl, and took 0.3 to 1.0 eV from a metal with trapped electrons, 0.2 ± 0.1 from a hydride's metal and 0.1 ± 0.2 from an O beside a vacancy. Beside a charged defect that was alone, with no free carriers, the shifts would be roughly 0.2 eV higher for each positive charge and lower for each negative one, which can be 100% of them, and that isn't added. The few drawn atoms leave the zero of the shifts with a hole unsure by about 0.04 eV, or 8% of a shift of 0.5 eV. In five defects' cells, a cutoff of 600 eV or four k-points moved r²SCAN's shifts by at most 0.01 eV, or 2% of their mean size. Between gases, such shifts were within about 5% of those of PySCF with all electrons, though each metal had only two or three gases. No larger cell was tried, and no second code has repeated a film.", "lab_check": "Against hydroxyls' measured O 1s shifts in eight crystalline hydroxides and oxyhydroxides, r²SCAN's were 14% (0.16 eV) off on average, mostly too small, which passes our bar of 25%. LAK's and HSE06's were 12% off. In amorphous InGaZnO₄, ZnGa₂O₄ and ZnAl₂O₄, seven separations of O 1s from a metal's line, less the same in that metal's own oxide, were 92% (0.23 eV) off in r²SCAN, which misses that bar, though the sources themselves scatter by 0.1 to 0.3 eV. The shifts of metal–metal bonds in GaSe and InSe had the right sign and were 33% too small, but are too few for a test. No shift at a vacancy or a hydride was checked.", "series": "XPS shifts: added H atoms in amorphous In–Ga–Zn oxide (In:Ga:Zn = 1:3:6)", "cell": {"name": "cell 4, site 70", "atoms_with_no_defect": "In7 Ga21 Zn42 O84", "side_Å": 12.47, "film's_density_g/cm³": 5.44}, "charge": "−1", "hydrogen_is": "a hydroxyl", "atoms_within_4_Å_of_the_defect_or_described_below,_by_their_numbers_in_this_cell,_xyz_in_Å": "H 154: 0.00 0.00 0.00; O 149: -0.72 0.37 0.55; O 70: 1.49 -0.49 -0.81; Zn 51: -1.62 -1.08 1.47; Zn 61: 1.46 1.22 -1.68; Zn 31: -0.30 2.08 1.46; Ga 22: 2.21 -0.99 0.83; O 142: 0.88 -1.92 1.63; Zn 68: 0.99 -1.96 -1.99; O 79: -0.27 -3.06 -1.03; O 109: 3.03 0.45 1.72; O 85: 0.43 2.79 -2.10; Zn 39: -3.16 1.52 0.40; O 84: -3.44 -0.40 0.97; O 146: -0.77 3.55 0.24; O 101: 1.55 2.85 1.76; Zn 30: -0.01 -3.58 0.93; Zn 66: -2.05 -2.47 -1.88; O 88: 2.81 2.37 -0.70; O 118: -2.90 1.99 -1.47; Zn 64: 1.10 3.66 -0.40; O 72: -0.63 1.83 3.34; O 119: -1.81 -3.06 1.71; In 1: -2.85 2.33 2.85", "about_this_form": ["Its H is bonded as at charge +1, and metals nearby trap the two further electrons. Except in Ga-rich films with no In, such forms nearly always lie over their site's form at +1 in HSE06, even with the Fermi level at the conduction edge.", "The film doesn't go back once this defect is undone, so its changes include a lasting rearrangement."], "atoms": [{"line": "O 1s of atom 149", "is": "a hydroxyl's O", "neighbours_(and_how_many_O_each_metal_has)": "Zn at 1.93 Å (4 O), Zn at 1.98 Å (4 O); H at 0.980 Å", "from_the_defect_Å": 0.98, "in_the_perfect_film": "Ga at 1.90 Å (4 O), Zn at 1.99 Å (4 O), Zn at 2.02 Å (4 O), Zn at 2.10 Å (5 O)", "moved_from_there_Å": 0.66, "initial-state_shift_in_r²SCAN_eV": 0.34, "of_which_the_change_from_the_perfect_film_eV": 0.1, "shift_with_the_hole_eV": {"r²SCAN": 0.88, "LAK": 1.01, "HSE06": 0.89}}, {"line": "In 3d of atom 1", "is": "a metal with a share of the trapped electrons", "neighbours": "O at 2.09, 2.13, 2.31 and 2.32 Å; nearest metal Zn at 2.60 Å", "from_the_defect_Å": 4.65, "in_the_perfect_film": "O at 2.11, 2.12, 2.16, 2.21, 2.22 and 2.36 Å; nearest metal Zn at 2.97 Å", "moved_from_there_Å": 0.12, "s_electrons_gained_in_r²SCAN": 0.2, "initial-state_shift_in_r²SCAN_eV": -0.24, "of_which_the_change_from_the_perfect_film_eV": -0.05, "shift_with_the_hole_eV": {"r²SCAN": -0.67, "LAK": -0.71, "HSE06": -0.77}}, {"line": "Zn 2p of atom 39", "is": "a metal with a share of the trapped electrons", "neighbours": "O at 1.95, 2.02 and 2.27 Å; nearest metal In at 2.60 Å", "from_the_defect_Å": 3.53, "in_the_perfect_film": "O at 1.93, 2.02, 2.03 and 2.22 Å; nearest metal Zn at 2.77 Å", "moved_from_there_Å": 1.57, "s_electrons_gained_in_r²SCAN": 0.07, "initial-state_shift_in_r²SCAN_eV": 0.49, "of_which_the_change_from_the_perfect_film_eV": -0.09, "shift_with_the_hole_eV": {"r²SCAN": -0.03, "LAK": -0.06, "HSE06": -0.09}}], "other_atoms_within_4_Å": {"columns": "the atom (and its neighbours), its distance from the defect in Å, its initial-state shift in r²SCAN, and the change in that from the perfect film, in eV", "rows": ["O 70 (GaZn2) 1.76 0.40 0.48", "Zn 51 (4 O, was 5 O) 2.43 0.28 0.01", "Zn 61 (4 O) 2.54 0.36 -0.23", "Zn 31 (4 O) 2.56 0.00 0.03", "Ga 22 (4 O) 2.56 0.44 0.60", "O 142 (GaZn2) 2.67 -0.40 0.21", "Zn 68 (4 O) 2.97 0.28 0.30", "O 79 (GaZn3) 3.24 0.23 0.17", "O 109 (Ga3) 3.51 0.68 0.08", "O 85 (Zn4) 3.52 0.08 -0.42", "O 84 (GaZn3, was InGaZn2) 3.60 0.33 0.23", "O 146 (InZn3, was In2Zn2) 3.64 -0.36 -0.19", "O 101 (Ga2Zn2, was Ga2Zn) 3.69 0.16 -0.20", "Zn 30 (4 O) 3.70 -0.26 -0.16", "Zn 66 (4 O) 3.72 0.36 -0.14", "O 88 (GaZn3) 3.74 0.06 -0.23", "O 118 (Zn4) 3.81 -0.22 -0.33", "Zn 64 (5 O, was 4 O) 3.84 -0.12 -0.35", "O 72 (InGaZn, was InGaZn2) 3.86 -0.52 -0.47", "O 119 (GaZn3) 3.94 0.27 -0.12"]}, "initial-state_shifts_in_r²SCAN_of_the_cell's_83_O_other_than_a_hydroxyl's": {"mean_change_from_the_perfect_film_of_the_12_within_4_Å_eV": -0.07, "greatest_eV": {"here": 1.17, "at_the_same_sites_in_the_perfect_film": 0.88}, "number_over_+0.8_eV": {"here": 3, "at_the_same_sites_in_the_perfect_film": 1}}, "rough_addition_to_the_shifts_beside_the_defect_if_it_were_alone,_with_no_background_or_free_carriers,_as_a_point_charge_in_the_film's_calculated_static_permittivity_eV": -0.24, "mean_seconds_for_one_hole_on_16_vCPUs,_with_the_last_two_starting_from_r²SCAN's_orbitals": {"the start in PBEsol": 243, "r²SCAN": 339, "LAK": 396, "HSE06": 2493}, "run_times": ["r²SCAN ground state, with core levels and field gradients, in VASP, 2 runs (154 to 155 atoms): 467 to 477 s each on 16 vCPUs (Intel Xeon).", "single points with a core hole in r²SCAN, then LAK, then HSE06, in VASP, 3 runs (155 atoms): 3,141 to 3,831 s each on 16 vCPUs (AMD EPYC, Intel Xeon).", "LAK ground state, with core levels and field gradients, in VASP (155 atoms): 664 s on 16 vCPUs (AMD EPYC).", "HSE06 ground state, with core levels and field gradients, in VASP (155 atoms): 3,218 s on 16 vCPUs (AMD EPYC)."]}